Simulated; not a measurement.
{"formula": "RbAu4Ga4", "space_group": "I4/m", "property": "electric field gradients and quadrupole couplings", "method": {"name": "r²SCAN", "program": "dft", "known_error": "These runs use's own PAW data, which differ from the ground state's."}, "notes": ["The gradients are for atoms at rest. Vzz is the tensor's principal value of largest size. A coupling is the size of eQVzz/h, for the isotope's tabulated quadrupole moment Q (Stone, IAEA, INDC(NDS)-0833, 2021).", "Spin–orbit coupling is left out, which can move the gradients at and beside Au. In our tests it moved some heavy elements' by next to nothing, and Bi's in Bi₂Se₃ by over half."], "caution": "Some of these results are doubtful; see the notes after them.", "structure": {"cell": {"a": 8.952, "c": 4.842}, "sites": [["Rb", "2a", 0, 0, 0], ["Au", "8h", 0.1917, 0.3277, 0], ["Ga", "8h", 0.1148, 0.6084, 0]], "relaxed_in": "r²SCAN", "starting_structure": "a calculated one from the Alexandria database"}, "values": {"sites": {"Rb": {"Vzz_1e21_V_per_m2": 4.05, "asymmetry": 0.0, "isotope": "87Rb", "quadrupole_coupling_size_MHz": 13.1, "highest_NQR_line_MHz": 6.54}, "Au": {"Vzz_1e21_V_per_m2": 34.1, "asymmetry": 0.11, "Vzz_axis": "at right angles to c", "isotope": "197Au", "quadrupole_coupling_size_MHz": 451, "highest_NQR_line_MHz": 226}, "Ga": {"Vzz_1e21_V_per_m2": 4.65, "asymmetry": 0.55, "isotope": "69Ga", "quadrupole_coupling_size_MHz": 19.2, "highest_NQR_line_MHz": 10.1}}}, "ground_state": {"method": "r²SCAN", "program": "dft", "energy_above_hull_meV_per_atom": 0, "magnetic_order": "none"}, "notes_on_the_results": {"notes": ["Among the atoms of Au, Vzz lies along 2 different directions.", "By Löwdin's projections in the DFT code, Au's d orbitals hold 9.62 electrons, and dxy + dx²−y² − (dxz + dyz)/2 − dz² is −0.13, with z along the axis of Vzz. These counts move charge from anions to cations, so they compare only between sites with like neighbours, and to about 0.03 electron. A positive imbalance makes Vzz more positive, but uneven p orbitals, which aren't counted, often outweigh it.", "The gradient at Au is less sure than the known error says. Those of linear gold(I) were 11 to 38% too small, and those of square-planar gold(III) up to 1.9 mm/s off, most of all where the measured one is near zero.", "At Rb and Ga, a coarser mesh of k-points may change the gradient by up to a quarter, or by 0.04 × 10²¹ V/m² where it is small."]}, "run_times": {"this_property": ["r²SCAN single point with electric field gradients (9 atoms, 2,187 k-points): 2.8 min on 4 vCPUs (Intel Xeon).", "r²SCAN single point with electric field gradients on a coarser k-mesh as a check (9 atoms, 1,029 k-points): 65 s on 4 vCPUs (Intel Xeon).", "r²SCAN single point (9 atoms, 500 k-points): 43 s on 4 vCPUs (Intel Xeon).", "Together these used 18 vCPU-minutes."]}}